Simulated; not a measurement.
{"formula": "LaIn2SnTe4", "space_group": "P2/m", "property": "orbital make-up of the electronic states", "method": {"name": "r²SCAN+rVV10, with Löwdin's projections of the states", "program": "our DFT code", "known_error": "In our tests on 61 crystals, our DFT code and VASP agreed within 0.05 eV on a centre and 1 point on a share nine times in ten, but another choice of orbitals often changes a share by 10 to 60% of itself, and typically moves a centre by 0.1 eV, or by 0.3 for an early metal's d and 0.7 for a metal's p."}, "notes": ["Our DFT code projects the states on free atoms' orbitals, made orthogonal by Löwdin's method, and our own script averages over energy, so counts and shares are approximate.", "A shell's centre is the mean energy of the middle 80% of its filled states, over all its element's atoms, and its marks are the means around their 10% and 90% points. Its count includes its share of the bonds, so a formally empty shell has one too.", "Energies are from the Fermi level, and states are counted down to −12 eV, or −17 for La 5d, In 5s, In 5p, Sn 5s, Sn 5p, Te 5s and Te 5p. A shell may have gaps between its marks, so its centre is a mean and needn't be a level. Weight in a distant band can pull a mark far out, and the centre too.", "Densities of states are of both spins, and are converged to about 5%, except beside narrow peaks and in dips. Those at the Fermi level are averaged over about 0.1 eV, so beside a steep edge they take in its tail.", "The rest of the states lies in shells that aren't named, such as most elements' outer s, or in no orbital, as between the atoms. Most metals' empty p shells aren't projected on, so their neighbours' counts and shares take in part of that weight.", "The d shell of La is wide enough to take in part of the neighbours' states, so its weight in the filled states and at the Fermi level can be too high.", "The f shell of La is empty in the free atom, so its count is mixed in from other states, and its weight in the filled states and at the Fermi level depends much on the projection.", "These states are calculated without spin–orbit coupling, which would split In 5p, Sn 5p and Te 5p."], "structure": {"cell": {"a": 7.899, "b": 4.46, "c": 7.996, "beta": 108.94}, "sites": [["La", "1a", 0, 0, 0], ["In", "1f", 0, 0.5, 0.5], ["In", "1g", 0.5, 0, 0.5], ["Sn", "1e", 0.5, 0.5, 0], ["Te", "2m", 0.2493, 0, 0.7521], ["Te", "2n", 0.2492, 0.5, 0.2457]], "relaxed_in": "r²SCAN+rVV10", "starting_structure": "a calculated one from the Alexandria database"}, "values": {"filled_shells": {"La 5d": {"electrons_per_atom": 1.9, "centre_eV": null, "lower_mark_eV": null, "upper_mark_eV": -0.4}, "La 4f": {"electrons_per_atom": 0.2, "centre_eV": -1.75, "lower_mark_eV": -4.8, "upper_mark_eV": -0.3}, "In 5s": {"electrons_per_atom": 1.7, "centre_eV": -3.77, "lower_mark_eV": -6.5, "upper_mark_eV": -0.3}, "In 5p": {"electrons_per_atom": 1.3, "centre_eV": null, "lower_mark_eV": null, "upper_mark_eV": -1.6}, "Sn 5s": {"electrons_per_atom": 1.9, "centre_eV": -6.12, "lower_mark_eV": -8.7, "upper_mark_eV": -1.0}, "Sn 5p": {"electrons_per_atom": 1.9, "centre_eV": null, "lower_mark_eV": null, "upper_mark_eV": -1.0}, "Te 5s": {"electrons_per_atom": 1.7, "centre_eV": -11.12, "lower_mark_eV": -11.6, "upper_mark_eV": -8.8}, "Te 5p": {"electrons_per_atom": 4.3, "centre_eV": -2.63, "lower_mark_eV": -5.0, "upper_mark_eV": -1.1}}, "states_at_the_fermi_level_per_eV_per_atom": 0.51, "mean_states_per_eV_per_atom_in_ranges_from_the_fermi_level": {"−1.5 to 0 eV": 0.43, "−0.3 to 0 eV": 0.52, "0 to 0.3 eV": 0.31, "0 to 1.5 eV": 0.16}, "shares_at_the_fermi_level_percent": {"Te 5p": 38, "In 5s": 31, "La 5d": 13, "Sn 5p": 5, "Sn 5s": 3, "In 5p": 3, "Te 5s": 2, "La 4f": 1, "the rest": 3}, "states_at_the_fermi_level_per_eV_per_atom_of_its_element": {"La 5d": 0.52, "La 4f": 0.059, "In 5s": 0.64, "In 5p": 0.054, "Sn 5s": 0.13, "Sn 5p": 0.21, "Te 5s": 0.025, "Te 5p": 0.39}}, "ground_state": {"method": "r²SCAN+rVV10", "program": "our DFT code", "energy_above_hull_meV_per_atom": 114, "magnetic_order": "none"}, "notes_on_the_results": {"notes": ["Part of La 5d lies far down, among the s bands, which pull its lower mark down to −9.6 eV, and can pull its centre too, which comes out at −2.97 eV, so neither is given as a value.", "Part of In 5p lies far down, among the s bands, which pull its lower mark down to −11.2 eV, and can pull its centre too, which comes out at −4.40 eV, so neither is given as a value.", "Part of Sn 5p lies far down, among the s bands, which pull its lower mark down to −9.5 eV, and can pull its centre too, which comes out at −3.46 eV, so neither is given as a value.", "Within 1.5 eV of the Fermi level the density of states, per eV and atom and averaged over about 0.1 eV, is highest (0.80) at the lower end of that range. Within 1.5 eV of the Fermi level it is lowest (0.001) at +0.90 eV."]}, "run_times": {"this_property": ["Our DFT code, r²SCAN+rVV10 single point with density of states (8 atoms, 200 k-points, 1,215-point k-mesh for the density of states): 31 s on 16 vCPUs (AMD EPYC)."]}}